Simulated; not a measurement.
{"material": "amorphous Y₀.₈Si₀.₂O₁.₆ on 4H-SiC", "family": "amorphous insulators on GaN and silicon carbide", "design": {"channel": "4H-SiC", "host": "Y", "guest": "Si", "share": 0.2, "nitrogen": 0}, "what": "one periodic stack of amorphous Y₀.₈Si₀.₂O₁.₆ and 4H-SiC(0001), with two interfaces", "formula": "Y28C120H24O68Si127", "method": "Quenched from the melt with the learned potential PET-MAD, and partly relaxed in r²SCAN with the channel's inner planes held. The barriers use this stack's line-up, HSE06 edges for the channel, and dielectric-dependent PBE0 edges for the vibrating glass. The channel is two mirrored halves, whose backs are capped with hydrogen and face each other across a gap.", "check_against_measurements": {"summary": "Barriers for holes were compared with 18 photoemission values from three groups, mostly of simple oxides on GaN. A change of insulator within one group's values was 0.63 eV off, against 1.03 eV for predicting no change, but among the metal oxides alone it was hardly better than predicting no change. Barriers for electrons failed the same check (1.6 eV off, no better than no change), and oxynitrides, the interface's own dipole and the other properties are unchecked.", "properties": {"barrier for holes": {"bar": "missed, with an error in a change of 0.63 eV, where 0.5 was allowed and predicting no change gives 1.03", "least_change_taken_as_resolved": "0.65 eV"}}, "failed": {"barrier for electrons": "an error in a change of 1.63 eV, against a bar of 0.50 and 1.60 for predicting no change"}}, "known_limit": "Against 12 measured cases on GaN and SiC, ten of this method's conduction edges were within about 0.8 eV, as often high as low. MgO's was about 3 eV too low, and that of an oxide of Al and Ti 1.5 eV too high. So a change in the barrier for electrons between insulators was no better than predicting none.", "caveats": ["By our own rule, a cell is partly crystallised if its cations' strongest Bragg peak is over half a perfect crystal's. Glassy ones have 0.15 to 0.4 of it, and some lie between.", "The hybrid's gaps of these glasses can miss those of real films by about 2 eV either way. Silica's is 9.9 eV against a measured 8.9 (Afanas'ev and Stesmans, 2000), and MgO's barriers on GaN are 2.3 eV for holes and 0.1 for electrons, against a measured 1.2 and 2.8 (Supardan and colleagues, 2019)."], "quench_ps": 13.8, "partly_crystallised": false, "strongest_bragg_peak_of_the_cations": 0.245, "barriers_ev": {"electrons": 0.917, "holes": 2.216}, "r2scan_gap_at_one_k_point_ev": 2.364, "largest_force_left_ev_angstrom": 0.39, "structure_from_learned_potential": {"lattice_angstrom": [[9.228, 5.328, 0.0], [-9.228, 5.328, 0.0], [0.0, 0.0, 45.429]], "sites_fractional": [["Si", 0.998, 0.5035, 0.6045], ["Si", 0.1701, 0.8342, 0.5999], ["Si", 0.9996, 0.9993, 0.6037], ["Si", 0.1662, 0.3364, 0.6023], ["Si", 0.336, 0.6693, 0.6011], ["Si", 0.3336, 0.1651, 0.6037], ["Si", 0.4998, 0.4987, 0.6049], ["Si", 0.6713, 0.8323, 0.6052], ["Si", 0.5028, 0.0009, 0.5997], ["Si", 0.6651, 0.3318, 0.6033], ["Si", 0.8282, 0.6587, 0.6043], ["Si", 0.8313, 0.166, 0.6032], ["C", 0.1668, 0.6651, 0.5887], ["C", 0.3349, 0.0014, 0.5875], ["C", 0.1667, 0.1669, 0.59], ["C", 0.335, 0.5021, 0.5895], ["C", 0.504, 0.8332, 0.589], ["C", 0.4984, 0.3325, 0.5898], ["C", 0.6668, 0.6645, 0.5902], ["C", 0.8342, 0.9993, 0.5896], ["C", 0.6668, 0.1672, 0.5885], ["C", 0.8324, 0.4983, 0.5894], ["C", 0.9981, 0.8298, 0.5907], ["C", 0.9988, 0.3366, 0.5899], ["Si", 0.1662, 0.6655, 0.5472], ["Si", 0.3338, 0.001, 0.5468], ["Si", 0.1665, 0.1667, 0.5481], ["Si", 0.334, 0.5005, 0.5478], ["Si", 0.5013, 0.8331, 0.5474], ["Si", 0.4996, 0.3334, 0.5482], ["Si", 0.6668, 0.6661, 0.5484], ["Si", 0.8334, 0.9997, 0.5482], ["Si", 0.6668, 0.167, 0.5474], ["Si", 0.833, 0.4997, 0.5479], ["Si", 0.9987, 0.8325, 0.5481], ["Si", 0.9995, 0.3342, 0.5481], ["C", 0.1667, 0.5, 0.5341], ["C", 0.3333, 0.8333, 0.5341], ["C", 0.1667, 1.0, 0.5341], ["C", 0.3333, 0.3333, 0.5341], ["C", 0.5, 0.6667, 0.5341], ["C", 0.5, 0.1667, 0.5341], ["C", 0.6667, 0.5, 0.5341], ["C", 0.8333, 0.8333, 0.5341], ["C", 0.6667, 1.0, 0.5341], ["C", 0.8333, 0.3333, 0.5341], ["C", 0.0, 0.6667, 0.5341], ["C", 0.0, 0.1667, 0.5341], ["Si", 0.1667, 0.5, 0.4924], ["Si", 0.3333, 0.8333, 0.4924], ["Si", 0.1667, 1.0, 0.4924], ["Si", 0.3333, 0.3333, 0.4924], ["Si", 0.5, 0.6667, 0.4924], ["Si", 0.5, 0.1667, 0.4924], ["Si", 0.6667, 0.5, 0.4924], ["Si", 0.8333, 0.8333, 0.4924], ["Si", 0.6667, 1.0, 0.4924], ["Si", 0.8333, 0.3333, 0.4924], ["Si", 0.0, 0.6667, 0.4924], ["Si", 0.0, 0.1667, 0.4924], ["C", 0.1667, 0.6667, 0.4785], ["C", 0.3333, 0.0, 0.4785], ["C", 0.1667, 0.1667, 0.4785], ["C", 0.3333, 0.5, 0.4785], ["C", 0.5, 0.8333, 0.4785], ["C", 0.5, 0.3333, 0.4785], ["C", 0.6667, 0.6667, 0.4785], ["C", 0.8333, 0.0, 0.4785], ["C", 0.6667, 0.1667, 0.4785], ["C", 0.8333, 0.5, 0.4785], ["C", 0.0, 0.8333, 0.4785], ["C", 0.0, 0.3333, 0.4785], ["Si", 0.1667, 0.6667, 0.4369], ["Si", 0.3333, 0.0, 0.4369], ["Si", 0.1667, 0.1667, 0.4369], ["Si", 0.3333, 0.5, 0.4369], ["Si", 0.5, 0.8333, 0.4369], ["Si", 0.5, 0.3333, 0.4369], ["Si", 0.6667, 0.6667, 0.4369], ["Si", 0.8333, 0.0, 0.4369], ["Si", 0.6667, 0.1667, 0.4369], ["Si", 0.8333, 0.5, 0.4369], ["Si", 0.0, 0.8333, 0.4369], ["Si", 0.0, 0.3333, 0.4369], ["C", 1.0, 0.5, 0.4232], ["C", 0.1667, 0.8333, 0.4232], ["C", 0.0, 0.0, 0.4232], ["C", 0.1667, 0.3333, 0.4232], ["C", 0.3333, 0.6667, 0.4232], ["C", 0.3333, 0.1667, 0.4232], ["C", 0.5, 0.5, 0.4232], ["C", 0.6667, 0.8333, 0.4232], ["C", 0.5, 1.0, 0.4232], ["C", 0.6667, 0.3333, 0.4232], ["C", 0.8333, 0.6667, 0.4232], ["C", 0.8333, 0.1667, 0.4232], ["Si", 1.0, 0.5, 0.3815], ["Si", 0.1667, 0.8333, 0.3815], ["Si", 0.0, 0.0, 0.3815], ["Si", 0.1667, 0.3333, 0.3815], ["Si", 0.3333, 0.6667, 0.3815], ["Si", 0.3333, 0.1667, 0.3815], ["Si", 0.5, 0.5, 0.3815], ["Si", 0.6667, 0.8333, 0.3815], ["Si", 0.5, 1.0, 0.3815], ["Si", 0.6667, 0.3333, 0.3815], ["Si", 0.8333, 0.6667, 0.3815], ["Si", 0.8333, 0.1667, 0.3815], ["C", 0.1667, 0.6667, 0.3676], ["C", 0.3333, 0.0, 0.3676], ["C", 0.1667, 0.1667, 0.3676], ["C", 0.3333, 0.5, 0.3676], ["C", 0.5, 0.8333, 0.3676], ["C", 0.5, 0.3333, 0.3676], ["C", 0.6667, 0.6667, 0.3676], ["C", 0.8333, 0.0, 0.3676], ["C", 0.6667, 0.1667, 0.3676], ["C", 0.8333, 0.5, 0.3676], ["C", 0.0, 0.8333, 0.3676], ["C", 0.0, 0.3333, 0.3676], ["H", 0.1667, 0.6667, 0.3441], ["H", 0.3333, 0.0, 0.3441], ["H", 0.1667, 0.1667, 0.3441], ["H", 0.3333, 0.5, 0.3441], ["H", 0.5, 0.8333, 0.3441], ["H", 0.5, 0.3333, 0.3441], ["H", 0.6667, 0.6667, 0.3441], ["H", 0.8333, 0.0, 0.3441], ["H", 0.6667, 0.1667, 0.3441], ["H", 0.8333, 0.5, 0.3441], ["H", 0.0, 0.8333, 0.3441], ["H", 0.0, 0.3333, 0.3441], ["Si", 0.9999, 0.5049, 0.9989], ["Si", 0.1662, 0.8368, 0.0001], ["Si", 0.9977, 0.0024, 0.0007], ["Si", 0.1696, 0.3381, 0.9973], ["Si", 0.3312, 0.6698, 0.9988], ["Si", 0.3273, 0.1642, 0.0006], ["Si", 0.5005, 0.4938, 0.9997], ["Si", 0.6577, 0.8241, 0.0009], ["Si", 0.5008, 0.0059, 0.9993], ["Si", 0.6756, 0.3376, 0.0001], ["Si", 0.8335, 0.6708, 0.9994], ["Si", 0.8316, 0.1657, 0.9991], ["C", 0.1662, 0.6688, 0.0132], ["C", 0.3328, 0.0011, 0.0141], ["C", 0.1642, 0.1703, 0.0137], ["C", 0.3353, 0.5028, 0.0123], ["C", 0.4971, 0.8352, 0.0133], ["C", 0.5006, 0.3293, 0.0134], ["C", 0.6639, 0.6626, 0.0141], ["C", 0.8272, 0.9966, 0.0131], ["C", 0.669, 0.1682, 0.0137], ["C", 0.8363, 0.5055, 0.014], ["C", 1.0, 0.8367, 0.0139], ["C", 0.9999, 0.3349, 0.0119], ["Si", 0.1665, 0.6669, 0.0551], ["Si", 0.3333, 0.0002, 0.0555], ["Si", 0.1663, 0.1677, 0.0553], ["Si", 0.3335, 0.5005, 0.0547], ["Si", 0.4991, 0.8336, 0.0552], ["Si", 0.5002, 0.3326, 0.0552], ["Si", 0.6661, 0.6656, 0.0555], ["Si", 0.832, 0.9995, 0.0553], ["Si", 0.6672, 0.1669, 0.0553], ["Si", 0.8341, 0.5011, 0.0553], ["Si", 0.0001, 0.8338, 0.0554], ["Si", 0.0, 0.3336, 0.0545], ["C", 0.1667, 0.5, 0.0692], ["C", 0.3333, 0.8333, 0.0692], ["C", 0.1667, 1.0, 0.0692], ["C", 0.3333, 0.3333, 0.0692], ["C", 0.5, 0.6667, 0.0692], ["C", 0.5, 0.1667, 0.0692], ["C", 0.6667, 0.5, 0.0692], ["C", 0.8333, 0.8333, 0.0692], ["C", 0.6667, 1.0, 0.0692], ["C", 0.8333, 0.3333, 0.0692], ["C", 0.0, 0.6667, 0.0692], ["C", 0.0, 0.1667, 0.0692], ["Si", 0.1667, 0.5, 0.1108], ["Si", 0.3333, 0.8333, 0.1108], ["Si", 0.1667, 1.0, 0.1108], ["Si", 0.3333, 0.3333, 0.1108], ["Si", 0.5, 0.6667, 0.1108], ["Si", 0.5, 0.1667, 0.1108], ["Si", 0.6667, 0.5, 0.1108], ["Si", 0.8333, 0.8333, 0.1108], ["Si", 0.6667, 1.0, 0.1108], ["Si", 0.8333, 0.3333, 0.1108], ["Si", 0.0, 0.6667, 0.1108], ["Si", 0.0, 0.1667, 0.1108], ["C", 0.1667, 0.6667, 0.1247], ["C", 0.3333, 0.0, 0.1247], ["C", 0.1667, 0.1667, 0.1247], ["C", 0.3333, 0.5, 0.1247], ["C", 0.5, 0.8333, 0.1247], ["C", 0.5, 0.3333, 0.1247], ["C", 0.6667, 0.6667, 0.1247], ["C", 0.8333, 0.0, 0.1247], ["C", 0.6667, 0.1667, 0.1247], ["C", 0.8333, 0.5, 0.1247], ["C", 0.0, 0.8333, 0.1247], ["C", 0.0, 0.3333, 0.1247], ["Si", 0.1667, 0.6667, 0.1663], ["Si", 0.3333, 0.0, 0.1663], ["Si", 0.1667, 0.1667, 0.1663], ["Si", 0.3333, 0.5, 0.1663], ["Si", 0.5, 0.8333, 0.1663], ["Si", 0.5, 0.3333, 0.1663], ["Si", 0.6667, 0.6667, 0.1663], ["Si", 0.8333, 0.0, 0.1663], ["Si", 0.6667, 0.1667, 0.1663], ["Si", 0.8333, 0.5, 0.1663], ["Si", 0.0, 0.8333, 0.1663], ["Si", 0.0, 0.3333, 0.1663], ["C", 1.0, 0.5, 0.18], ["C", 0.1667, 0.8333, 0.18], ["C", 0.0, 0.0, 0.18], ["C", 0.1667, 0.3333, 0.18], ["C", 0.3333, 0.6667, 0.18], ["C", 0.3333, 0.1667, 0.18], ["C", 0.5, 0.5, 0.18], ["C", 0.6667, 0.8333, 0.18], ["C", 0.5, 1.0, 0.18], ["C", 0.6667, 0.3333, 0.18], ["C", 0.8333, 0.6667, 0.18], ["C", 0.8333, 0.1667, 0.18], ["Si", 1.0, 0.5, 0.2217], ["Si", 0.1667, 0.8333, 0.2217], ["Si", 0.0, 0.0, 0.2217], ["Si", 0.1667, 0.3333, 0.2217], ["Si", 0.3333, 0.6667, 0.2217], ["Si", 0.3333, 0.1667, 0.2217], ["Si", 0.5, 0.5, 0.2217], ["Si", 0.6667, 0.8333, 0.2217], ["Si", 0.5, 1.0, 0.2217], ["Si", 0.6667, 0.3333, 0.2217], ["Si", 0.8333, 0.6667, 0.2217], ["Si", 0.8333, 0.1667, 0.2217], ["C", 0.1667, 0.6667, 0.2356], ["C", 0.3333, 0.0, 0.2356], ["C", 0.1667, 0.1667, 0.2356], ["C", 0.3333, 0.5, 0.2356], ["C", 0.5, 0.8333, 0.2356], ["C", 0.5, 0.3333, 0.2356], ["C", 0.6667, 0.6667, 0.2356], ["C", 0.8333, 0.0, 0.2356], ["C", 0.6667, 0.1667, 0.2356], ["C", 0.8333, 0.5, 0.2356], ["C", 0.0, 0.8333, 0.2356], ["C", 0.0, 0.3333, 0.2356], ["H", 0.1667, 0.6667, 0.2591], ["H", 0.3333, 0.0, 0.2591], ["H", 0.1667, 0.1667, 0.2591], ["H", 0.3333, 0.5, 0.2591], ["H", 0.5, 0.8333, 0.2591], ["H", 0.5, 0.3333, 0.2591], ["H", 0.6667, 0.6667, 0.2591], ["H", 0.8333, 0.0, 0.2591], ["H", 0.6667, 0.1667, 0.2591], ["H", 0.8333, 0.5, 0.2591], ["H", 0.0, 0.8333, 0.2591], ["H", 0.0, 0.3333, 0.2591], ["Y", 0.3305, 0.501, 0.6695], ["O", 0.5949, 0.1161, 0.7094], ["O", 0.6622, 0.3263, 0.6386], ["O", 0.1985, 0.8392, 0.6359], ["Y", 0.5113, 0.2854, 0.9398], ["O", 0.6505, 0.4663, 0.9067], ["O", 0.4883, 0.4969, 0.6402], ["Y", 0.4036, 0.1374, 0.8625], ["O", 0.6956, 0.3449, 0.9644], ["O", 0.8269, 0.1661, 0.6382], ["O", 0.4429, 0.1561, 0.813], ["O", 0.5077, 0.3695, 0.8547], ["Y", 0.5505, 0.3894, 0.8026], ["O", 0.3972, 0.9378, 0.7564], ["Si", 0.8512, 0.6535, 0.8303], ["O", 0.7, 0.8954, 0.8557], ["Y", 0.4471, 0.1531, 0.744], ["O", 0.8794, 0.2302, 0.7017], ["O", 0.4921, 0.5741, 0.8866], ["O", 0.086, 0.3289, 0.7541], ["Y", 0.9659, 0.0249, 0.8674], ["O", 0.9991, 0.2256, 0.89], ["O", 0.689, 0.9315, 0.7046], ["Y", 0.3511, 0.869, 0.9325], ["O", 0.1192, 0.7929, 0.9074], ["O", 0.3938, 0.9245, 0.8553], ["Y", 0.9976, 0.3357, 0.9354], ["O", 0.3722, 0.0908, 0.9107], ["O", 0.6803, 0.8265, 0.6404], ["Y", 0.1214, 0.6027, 0.7983], ["O", 0.5015, 0.0179, 0.9635], ["Y", 0.0667, 0.4532, 0.7192], ["O", 0.3896, 0.7187, 0.8068], ["Y", 0.7644, 0.8688, 0.7493], ["O", 0.2815, 0.6251, 0.7019], ["O", 0.9794, 0.0173, 0.7661], ["Y", 0.9928, 0.1814, 0.6668], ["O", 0.3418, 0.1557, 0.7025], ["Si", 0.5943, 0.5066, 0.8768], ["O", 0.9293, 0.9182, 0.9086], ["Y", 0.8118, 0.549, 0.7417], ["O", 0.954, 0.8266, 0.8336], ["Y", 0.4519, 0.7486, 0.8648], ["O", 0.0089, 0.3827, 0.815], ["Y", 0.1436, 0.1782, 0.7339], ["O", 0.4875, 0.9853, 0.6366], ["O", 0.5156, 0.7302, 0.7543], ["Y", 0.4361, 0.8298, 0.7218], ["O", 0.3328, 0.6804, 0.9621], ["O", 0.7642, 0.7061, 0.7208], ["Si", 0.7381, 0.947, 0.8223], ["O", 0.7288, 0.6155, 0.8557], ["O", 0.9582, 0.5887, 0.8391], ["Y", 0.4693, 0.6229, 0.9361], ["O", 0.1761, 0.351, 0.9612], ["O", 0.1795, 0.0525, 0.8532], ["O", 0.7809, 0.5862, 0.7982], ["O", 0.1737, 0.3314, 0.6961], ["Y", 0.8011, 0.9625, 0.9381], ["Si", 0.9211, 0.5948, 0.6647], ["Y", 0.0147, 0.4168, 0.8627], ["O", 0.0035, 0.7578, 0.6786], ["O", 0.68, 0.0488, 0.8092], ["O", 0.3384, 0.6936, 0.6391], ["O", 0.0171, 0.5655, 0.7551], ["O", 0.9165, 0.0511, 0.8204], ["O", 0.6225, 0.3622, 0.7576], ["Y", 0.4362, 0.9551, 0.8044], ["O", 0.5008, 0.4754, 0.9634], ["Si", 0.736, 0.0995, 0.7158], ["Si", 0.4995, 0.6823, 0.7888], ["O", 0.9361, 0.4482, 0.9036], ["O", 0.1661, 0.3489, 0.638], ["Y", 0.9192, 0.2025, 0.7855], ["O", 0.3319, 0.1447, 0.6396], ["O", 0.2129, 0.6214, 0.8595], ["O", 0.4586, 0.5199, 0.7939], ["O", 0.188, 0.8355, 0.8067], ["Si", 0.3415, 0.8426, 0.6504], ["Y", 0.1281, 0.0074, 0.8021], ["O", 0.1692, 0.8451, 0.964], ["O", 0.2772, 0.1631, 0.7677], ["Y", 0.8112, 0.8142, 0.6768], ["Y", 0.1458, 0.7963, 0.859], ["O", 0.0003, 0.5117, 0.9626], ["O", 0.9902, 0.007, 0.9645], ["O", 0.004, 0.9974, 0.64], ["O", 0.3437, 0.9009, 0.6827], ["O", 0.8657, 0.4926, 0.6938], ["O", 0.6412, 0.7989, 0.9644], ["O", 0.8194, 0.6361, 0.6412], ["O", 0.6735, 0.8035, 0.7995], ["Y", 0.9104, 0.604, 0.9289], ["Y", 0.5201, 0.1776, 0.6693], ["O", 0.0011, 0.015, 0.6973], ["O", 0.8332, 0.1576, 0.962], ["O", 0.8362, 0.6821, 0.9639], ["O", 0.4973, 0.8127, 0.9105], ["Y", 0.1394, 0.9894, 0.9332], ["Y", 0.1689, 0.984, 0.6738], ["O", 0.9979, 0.5335, 0.6409], ["O", 0.755, 0.0837, 0.7506], ["O", 0.3118, 0.1586, 0.9646]]}, "structure_after_r2scan": {"lattice_angstrom": [[9.228, 5.328, 0.0], [-9.228, 5.328, 0.0], [0.0, 0.0, 45.429]], "sites_fractional": [["Si", 0.9951, 0.5026, 0.6041], ["Si", 0.1699, 0.8348, 0.6007], ["Si", 0.9996, 0.9995, 0.6045], ["Si", 0.1667, 0.3382, 0.6031], ["Si", 0.3351, 0.6704, 0.6016], ["Si", 0.3343, 0.1656, 0.6048], ["Si", 0.5015, 0.4986, 0.6049], ["Si", 0.6684, 0.8322, 0.6051], ["Si", 0.5031, 0.0023, 0.6006], ["Si", 0.6658, 0.3323, 0.6014], ["Si", 0.829, 0.663, 0.6022], ["Si", 0.8328, 0.1659, 0.6042], ["C", 0.1656, 0.6654, 0.5893], ["C", 0.3347, 0.0019, 0.5883], ["C", 0.167, 0.1679, 0.5911], ["C", 0.3356, 0.5033, 0.5901], ["C", 0.5025, 0.8342, 0.5893], ["C", 0.4975, 0.3321, 0.5896], ["C", 0.6654, 0.6657, 0.5897], ["C", 0.8339, 0.999, 0.5901], ["C", 0.6682, 0.1663, 0.5886], ["C", 0.8325, 0.5005, 0.5885], ["C", 0.0, 0.8326, 0.5904], ["C", 0.9989, 0.3367, 0.5903], ["Si", 0.166, 0.6655, 0.5475], ["Si", 0.3338, 0.0012, 0.5472], ["Si", 0.1667, 0.1668, 0.5486], ["Si", 0.3341, 0.5008, 0.548], ["Si", 0.5011, 0.8333, 0.5476], ["Si", 0.4989, 0.333, 0.5481], ["Si", 0.6662, 0.6662, 0.5481], ["Si", 0.8334, 0.9996, 0.5484], ["Si", 0.6671, 0.1662, 0.5474], ["Si", 0.8332, 0.5, 0.5474], ["Si", 0.9996, 0.8334, 0.5479], ["Si", 0.9994, 0.3341, 0.5483], ["C", 0.1667, 0.5, 0.5341], ["C", 0.3333, 0.8333, 0.5341], ["C", 0.1667, 1.0, 0.5341], ["C", 0.3333, 0.3333, 0.5341], ["C", 0.5, 0.6667, 0.5341], ["C", 0.5, 0.1667, 0.5341], ["C", 0.6667, 0.5, 0.5341], ["C", 0.8333, 0.8333, 0.5341], ["C", 0.6667, 1.0, 0.5341], ["C", 0.8333, 0.3333, 0.5341], ["C", 0.0, 0.6667, 0.5341], ["C", 0.0, 0.1667, 0.5341], ["Si", 0.1667, 0.5, 0.4924], ["Si", 0.3333, 0.8333, 0.4924], ["Si", 0.1667, 1.0, 0.4924], ["Si", 0.3333, 0.3333, 0.4924], ["Si", 0.5, 0.6667, 0.4924], ["Si", 0.5, 0.1667, 0.4924], ["Si", 0.6667, 0.5, 0.4924], ["Si", 0.8333, 0.8333, 0.4924], ["Si", 0.6667, 1.0, 0.4924], ["Si", 0.8333, 0.3333, 0.4924], ["Si", 0.0, 0.6667, 0.4924], ["Si", 0.0, 0.1667, 0.4924], ["C", 0.1667, 0.6667, 0.4785], ["C", 0.3333, 0.0, 0.4785], ["C", 0.1667, 0.1667, 0.4785], ["C", 0.3333, 0.5, 0.4785], ["C", 0.5, 0.8333, 0.4785], ["C", 0.5, 0.3333, 0.4785], ["C", 0.6667, 0.6667, 0.4785], ["C", 0.8333, 0.0, 0.4785], ["C", 0.6667, 0.1667, 0.4785], ["C", 0.8333, 0.5, 0.4785], ["C", 0.0, 0.8333, 0.4785], ["C", 0.0, 0.3333, 0.4785], ["Si", 0.1667, 0.6667, 0.4369], ["Si", 0.3333, 0.0, 0.4369], ["Si", 0.1667, 0.1667, 0.4369], ["Si", 0.3333, 0.5, 0.4369], ["Si", 0.5, 0.8333, 0.4369], ["Si", 0.5, 0.3333, 0.4369], ["Si", 0.6667, 0.6667, 0.4369], ["Si", 0.8333, 0.0, 0.4369], ["Si", 0.6667, 0.1667, 0.4369], ["Si", 0.8333, 0.5, 0.4369], ["Si", 0.0, 0.8333, 0.4369], ["Si", 0.0, 0.3333, 0.4369], ["C", 1.0, 0.5, 0.4232], ["C", 0.1667, 0.8333, 0.4232], ["C", 0.0, 0.0, 0.4232], ["C", 0.1667, 0.3333, 0.4232], ["C", 0.3333, 0.6667, 0.4232], ["C", 0.3333, 0.1667, 0.4232], ["C", 0.5, 0.5, 0.4232], ["C", 0.6667, 0.8333, 0.4232], ["C", 0.5, 1.0, 0.4232], ["C", 0.6667, 0.3333, 0.4232], ["C", 0.8333, 0.6667, 0.4232], ["C", 0.8333, 0.1667, 0.4232], ["Si", 1.0, 0.5, 0.3815], ["Si", 0.1667, 0.8333, 0.3815], ["Si", 0.0, 0.0, 0.3815], ["Si", 0.1667, 0.3333, 0.3815], ["Si", 0.3333, 0.6667, 0.3815], ["Si", 0.3333, 0.1667, 0.3815], ["Si", 0.5, 0.5, 0.3815], ["Si", 0.6667, 0.8333, 0.3815], ["Si", 0.5, 1.0, 0.3815], ["Si", 0.6667, 0.3333, 0.3815], ["Si", 0.8333, 0.6667, 0.3815], ["Si", 0.8333, 0.1667, 0.3815], ["C", 0.1667, 0.6667, 0.3676], ["C", 0.3333, 0.0, 0.3676], ["C", 0.1667, 0.1667, 0.3676], ["C", 0.3333, 0.5, 0.3676], ["C", 0.5, 0.8333, 0.3676], ["C", 0.5, 0.3333, 0.3676], ["C", 0.6667, 0.6667, 0.3676], ["C", 0.8333, 0.0, 0.3676], ["C", 0.6667, 0.1667, 0.3676], ["C", 0.8333, 0.5, 0.3676], ["C", 0.0, 0.8333, 0.3676], ["C", 0.0, 0.3333, 0.3676], ["H", 0.1667, 0.6667, 0.3441], ["H", 0.3333, 0.0, 0.3441], ["H", 0.1667, 0.1667, 0.3441], ["H", 0.3333, 0.5, 0.3441], ["H", 0.5, 0.8333, 0.3441], ["H", 0.5, 0.3333, 0.3441], ["H", 0.6667, 0.6667, 0.3441], ["H", 0.8333, 0.0, 0.3441], ["H", 0.6667, 0.1667, 0.3441], ["H", 0.8333, 0.5, 0.3441], ["H", 0.0, 0.8333, 0.3441], ["H", 0.0, 0.3333, 0.3441], ["Si", 0.0019, 0.5011, 0.0003], ["Si", 0.1659, 0.8337, 0.0003], ["Si", 0.9963, 0.9991, 0.001], ["Si", 0.1701, 0.3354, 0.9983], ["Si", 0.3328, 0.6697, 0.999], ["Si", 0.327, 0.1625, 0.0014], ["Si", 0.5018, 0.4933, 0.9997], ["Si", 0.6609, 0.8241, 0.0017], ["Si", 0.5009, 0.0056, 0.9998], ["Si", 0.6774, 0.3363, 0.0004], ["Si", 0.8335, 0.6677, 0.9994], ["Si", 0.8323, 0.1639, 0.9993], ["C", 0.1676, 0.6675, 0.0137], ["C", 0.332, 0.9989, 0.0144], ["C", 0.1638, 0.1676, 0.0141], ["C", 0.3364, 0.5022, 0.0124], ["C", 0.4987, 0.8351, 0.0133], ["C", 0.5013, 0.3283, 0.0134], ["C", 0.6651, 0.6611, 0.0144], ["C", 0.8282, 0.9961, 0.0138], ["C", 0.6697, 0.1669, 0.0139], ["C", 0.8377, 0.5038, 0.0143], ["C", 1.0, 0.834, 0.014], ["C", 0.0004, 0.3319, 0.0127], ["Si", 0.1669, 0.6669, 0.0553], ["Si", 0.333, 0.9996, 0.0555], ["Si", 0.1659, 0.1671, 0.0554], ["Si", 0.3339, 0.5006, 0.0547], ["Si", 0.4993, 0.8336, 0.0552], ["Si", 0.5004, 0.3324, 0.0552], ["Si", 0.6664, 0.6651, 0.0555], ["Si", 0.8321, 0.9994, 0.0554], ["Si", 0.6674, 0.1665, 0.0553], ["Si", 0.8343, 0.5009, 0.0554], ["Si", 1.0, 0.8332, 0.0553], ["Si", 0.9999, 0.3327, 0.0548], ["C", 0.1667, 0.5, 0.0692], ["C", 0.3333, 0.8333, 0.0692], ["C", 0.1667, 1.0, 0.0692], ["C", 0.3333, 0.3333, 0.0692], ["C", 0.5, 0.6667, 0.0692], ["C", 0.5, 0.1667, 0.0692], ["C", 0.6667, 0.5, 0.0692], ["C", 0.8333, 0.8333, 0.0692], ["C", 0.6667, 1.0, 0.0692], ["C", 0.8333, 0.3333, 0.0692], ["C", 0.0, 0.6667, 0.0692], ["C", 0.0, 0.1667, 0.0692], ["Si", 0.1667, 0.5, 0.1108], ["Si", 0.3333, 0.8333, 0.1108], ["Si", 0.1667, 1.0, 0.1108], ["Si", 0.3333, 0.3333, 0.1108], ["Si", 0.5, 0.6667, 0.1108], ["Si", 0.5, 0.1667, 0.1108], ["Si", 0.6667, 0.5, 0.1108], ["Si", 0.8333, 0.8333, 0.1108], ["Si", 0.6667, 1.0, 0.1108], ["Si", 0.8333, 0.3333, 0.1108], ["Si", 0.0, 0.6667, 0.1108], ["Si", 0.0, 0.1667, 0.1108], ["C", 0.1667, 0.6667, 0.1247], ["C", 0.3333, 0.0, 0.1247], ["C", 0.1667, 0.1667, 0.1247], ["C", 0.3333, 0.5, 0.1247], ["C", 0.5, 0.8333, 0.1247], ["C", 0.5, 0.3333, 0.1247], ["C", 0.6667, 0.6667, 0.1247], ["C", 0.8333, 0.0, 0.1247], ["C", 0.6667, 0.1667, 0.1247], ["C", 0.8333, 0.5, 0.1247], ["C", 0.0, 0.8333, 0.1247], ["C", 0.0, 0.3333, 0.1247], ["Si", 0.1667, 0.6667, 0.1663], ["Si", 0.3333, 0.0, 0.1663], ["Si", 0.1667, 0.1667, 0.1663], ["Si", 0.3333, 0.5, 0.1663], ["Si", 0.5, 0.8333, 0.1663], ["Si", 0.5, 0.3333, 0.1663], ["Si", 0.6667, 0.6667, 0.1663], ["Si", 0.8333, 0.0, 0.1663], ["Si", 0.6667, 0.1667, 0.1663], ["Si", 0.8333, 0.5, 0.1663], ["Si", 0.0, 0.8333, 0.1663], ["Si", 0.0, 0.3333, 0.1663], ["C", 1.0, 0.5, 0.18], ["C", 0.1667, 0.8333, 0.18], ["C", 0.0, 0.0, 0.18], ["C", 0.1667, 0.3333, 0.18], ["C", 0.3333, 0.6667, 0.18], ["C", 0.3333, 0.1667, 0.18], ["C", 0.5, 0.5, 0.18], ["C", 0.6667, 0.8333, 0.18], ["C", 0.5, 1.0, 0.18], ["C", 0.6667, 0.3333, 0.18], ["C", 0.8333, 0.6667, 0.18], ["C", 0.8333, 0.1667, 0.18], ["Si", 1.0, 0.5, 0.2217], ["Si", 0.1667, 0.8333, 0.2217], ["Si", 0.0, 0.0, 0.2217], ["Si", 0.1667, 0.3333, 0.2217], ["Si", 0.3333, 0.6667, 0.2217], ["Si", 0.3333, 0.1667, 0.2217], ["Si", 0.5, 0.5, 0.2217], ["Si", 0.6667, 0.8333, 0.2217], ["Si", 0.5, 1.0, 0.2217], ["Si", 0.6667, 0.3333, 0.2217], ["Si", 0.8333, 0.6667, 0.2217], ["Si", 0.8333, 0.1667, 0.2217], ["C", 0.1667, 0.6667, 0.2356], ["C", 0.3333, 0.0, 0.2356], ["C", 0.1667, 0.1667, 0.2356], ["C", 0.3333, 0.5, 0.2356], ["C", 0.5, 0.8333, 0.2356], ["C", 0.5, 0.3333, 0.2356], ["C", 0.6667, 0.6667, 0.2356], ["C", 0.8333, 0.0, 0.2356], ["C", 0.6667, 0.1667, 0.2356], ["C", 0.8333, 0.5, 0.2356], ["C", 0.0, 0.8333, 0.2356], ["C", 0.0, 0.3333, 0.2356], ["H", 0.1667, 0.6667, 0.2591], ["H", 0.3333, 0.0, 0.2591], ["H", 0.1667, 0.1667, 0.2591], ["H", 0.3333, 0.5, 0.2591], ["H", 0.5, 0.8333, 0.2591], ["H", 0.5, 0.3333, 0.2591], ["H", 0.6667, 0.6667, 0.2591], ["H", 0.8333, 0.0, 0.2591], ["H", 0.6667, 0.1667, 0.2591], ["H", 0.8333, 0.5, 0.2591], ["H", 0.0, 0.8333, 0.2591], ["H", 0.0, 0.3333, 0.2591], ["Y", 0.3438, 0.5106, 0.6689], ["O", 0.6146, 0.1366, 0.7095], ["O", 0.6688, 0.3295, 0.6363], ["O", 0.1976, 0.8403, 0.6373], ["Y", 0.5115, 0.2733, 0.9412], ["O", 0.5935, 0.3953, 0.8998], ["O", 0.4952, 0.4944, 0.6406], ["Y", 0.4524, 0.1819, 0.864], ["O", 0.7003, 0.3442, 0.965], ["O", 0.836, 0.1646, 0.6394], ["O", 0.5021, 0.185, 0.8138], ["O", 0.5137, 0.4097, 0.8476], ["Y", 0.578, 0.4111, 0.8003], ["O", 0.4191, 0.957, 0.7571], ["Si", 0.8776, 0.6779, 0.8416], ["O", 0.7522, 0.9335, 0.8559], ["Y", 0.4739, 0.1723, 0.7454], ["O", 0.9071, 0.2718, 0.7019], ["O", 0.513, 0.5943, 0.8891], ["O", 0.114, 0.333, 0.7571], ["Y", 0.0117, 0.0703, 0.8678], ["O", 0.0552, 0.275, 0.8883], ["O", 0.7239, 0.97, 0.7035], ["Y", 0.361, 0.8742, 0.9319], ["O", 0.1282, 0.811, 0.9085], ["O", 0.4372, 0.9627, 0.8561], ["Y", 0.0074, 0.3342, 0.9354], ["O", 0.3756, 0.0843, 0.9104], ["O", 0.6693, 0.8233, 0.6407], ["Y", 0.0422, 0.6213, 0.7977], ["O", 0.4986, 0.0227, 0.9641], ["Y", 0.1123, 0.4671, 0.724], ["O", 0.4769, 0.7652, 0.8165], ["Y", 0.8031, 0.9034, 0.7472], ["O", 0.3242, 0.6368, 0.7061], ["O", 0.019, 0.0077, 0.7646], ["Y", 0.0047, 0.1911, 0.6684], ["O", 0.3456, 0.1543, 0.7052], ["Si", 0.5907, 0.5082, 0.8763], ["O", 0.9534, 0.9674, 0.9084], ["Y", 0.8146, 0.5575, 0.7285], ["O", 0.9774, 0.8516, 0.8398], ["Y", 0.5019, 0.7915, 0.8676], ["O", 0.0259, 0.4296, 0.8161], ["Y", 0.1725, 0.1846, 0.7351], ["O", 0.4887, 0.9901, 0.6377], ["O", 0.5602, 0.7905, 0.7587], ["Y", 0.4681, 0.8555, 0.7222], ["O", 0.3368, 0.6836, 0.9621], ["O", 0.7614, 0.7244, 0.7186], ["Si", 0.7848, 0.9724, 0.8217], ["O", 0.757, 0.6296, 0.8671], ["O", 0.9981, 0.6286, 0.8493], ["Y", 0.4759, 0.6278, 0.9373], ["O", 0.1771, 0.3454, 0.9623], ["O", 0.2239, 0.0843, 0.8527], ["O", 0.8174, 0.5937, 0.8097], ["O", 0.1932, 0.3399, 0.6974], ["Y", 0.7883, 0.9613, 0.9367], ["Si", 0.8941, 0.5812, 0.6616], ["Y", 0.0705, 0.4698, 0.8663], ["O", 0.9883, 0.7264, 0.6823], ["O", 0.7174, 0.0667, 0.8084], ["O", 0.3379, 0.6961, 0.6399], ["O", 0.0033, 0.564, 0.7506], ["O", 0.9637, 0.0876, 0.8187], ["O", 0.6512, 0.3898, 0.755], ["Y", 0.4664, 0.9694, 0.8057], ["O", 0.5034, 0.4767, 0.9633], ["Si", 0.7649, 0.1346, 0.7155], ["Si", 0.5568, 0.7233, 0.7912], ["O", 0.9536, 0.4597, 0.905], ["O", 0.1701, 0.3547, 0.639], ["Y", 0.9414, 0.2422, 0.7887], ["O", 0.3353, 0.1481, 0.6412], ["O", 0.2664, 0.6744, 0.8752], ["O", 0.507, 0.5576, 0.7894], ["O", 0.209, 0.85, 0.8082], ["Si", 0.3443, 0.8471, 0.6512], ["Y", 0.1563, 0.0287, 0.8033], ["O", 0.1665, 0.8359, 0.9638], ["O", 0.3151, 0.1939, 0.7711], ["Y", 0.8131, 0.8252, 0.6745], ["Y", 0.1934, 0.8416, 0.8624], ["O", 0.0109, 0.5052, 0.9642], ["O", 0.9831, 0.9972, 0.9653], ["O", 0.003, 0.9937, 0.6413], ["O", 0.342, 0.8937, 0.6844], ["O", 0.7775, 0.4631, 0.6847], ["O", 0.6469, 0.7974, 0.9656], ["O", 0.8227, 0.6528, 0.639], ["O", 0.7371, 0.831, 0.7993], ["Y", 0.9544, 0.6237, 0.933], ["Y", 0.5381, 0.2107, 0.67], ["O", 0.014, 0.0204, 0.6987], ["O", 0.8355, 0.1564, 0.9622], ["O", 0.8355, 0.6719, 0.9638], ["O", 0.5504, 0.8514, 0.9145], ["Y", 0.1429, 0.9989, 0.9348], ["Y", 0.1726, 0.9777, 0.6755], ["O", 0.9854, 0.5268, 0.6408], ["O", 0.7959, 0.1217, 0.75], ["O", 0.3109, 0.1561, 0.9655]]}, "definitions": "The barrier for holes is the channel's valence edge less the insulator's, and that for electrons is the insulator's conduction edge less the channel's. By our own rule, the glass's valence edge passes over one filled level for every 20 anions, which in oxides usually puts it 0.2 to 0.7 eV under the highest, and with nitrogen can put it further. Its conduction edge passes over up to as many empty levels that are spread over fewer than ten atoms.", "run_times": ["r²SCAN and HSE06 on the channel's crystal (8 atoms): 8 s on 16 vCPUs (Intel Xeon).", "melt, quench and vibrations of the glass with PET-MAD, 6 runs (104 atoms): 2,905 to 3,006 s each on 4 vCPUs (AMD EPYC).", "r²SCAN relaxation of the glass in the DFT code, 6 runs (104 atoms): 149 to 583 s each on 16 vCPUs (AMD EPYC, Intel Xeon).", "levels of the glass in the DFT code, once with HSE06 and twice with dielectric-dependent PBE0, 6 runs (104 atoms): 224 to 432 s each on 16 vCPUs (AMD EPYC, Intel Xeon).", "melt and quench of the insulator on the channel with PET-MAD, 10 runs (271 atoms): 618 to 1,566 s each on 16 vCPUs (AMD EPYC, Intel Xeon).", "r²SCAN relaxation of the stack in the DFT code, 10 runs (367 atoms): 210 to 615 s each on 16 vCPUs (AMD EPYC, Intel Xeon)."]}